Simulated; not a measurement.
{"formula": "Li2CeNiO4", "space_group": "I-4m2", "property": "effective masses", "method": {"name": "r²SCAN+U without spin–orbit coupling or phonons, as the bare bands' conductivity masses, averaged over each edge's carriers at 300 K", "program": "The DFT code and BoltzTraP2 26.3.1", "known_error": "We have no test on magnets or on bands as narrow as its electrons', whose masses depend strongly on the functional and the U, and whose real carriers often hop as small polarons."}, "notes": ["A carrier's mass is the harmonic mean over directions.", "The distance to the next band is the least at one k-point, among the states within 0.1 eV of the edge.", "The masses are averaged over magnetic domains.", "The moments are held in their order, which a real crystal may have lost at 300 K. Another order, even of nearly the same energy, can halve or double a heavy mass.", "Values are capped at 50 mₑ. A heavier mass is only rough, and the interpolation's noise can make it far too light.", "These masses can depend strongly on the U, and with the same U two codes differed by a quarter in one of our tests. Real carriers in such a crystal may hop as small polarons, which are left out.", "The remaining notes are on the crystal's structure and ground state.", "In our tests on oxides of divalent Mn or Ni, the gap in r²SCAN with a U was mostly too narrow, by up to 1.8 eV.", "r²SCAN+U can choose the wrong magnetic order, or give one to a crystal that really has none."], "caution": "Some of these results are doubtful; see the notes after them.", "structure": {"cell": {"a": 4.462, "c": 8.691}, "sites": [["Li", "2a", 0, 0, 0], ["Li", "2c", 0, 0.5, 0.25], ["Ce", "2b", 0, 0, 0.5], ["Ni", "2d", 0, 0.5, 0.75], ["O", "4e", 0, 0, 0.2465], ["O", "4f", 0, 0.5, 0.5136]], "relaxed_in": "r²SCAN+U (U = 1 eV on Ce and 2.4 eV on Ni)", "starting_structure": "a calculated one from the Alexandria database"}, "values": {"electron_mass_mₑ": "over 50", "electron_masses_by_direction_mₑ": {"in the ab plane": "over 50", "along c": "over 50"}, "electron_density_of_states_mass_mₑ": "over 50", "distance_to_the_next_conduction_band_of_its_spin_eV": 0.0, "hole_mass_mₑ": 1.6, "hole_masses_by_direction_mₑ": {"in the ab plane": 2.8, "along c": 0.9}, "hole_density_of_states_mass_mₑ": 1.8, "effective_density_of_valence_states_at_300_K_per_cm3": 6.1e+19, "distance_to_the_next_valence_band_of_its_spin_eV": 0.46}, "ground_state": {"method": "r²SCAN+U", "program": "dft", "energy_above_hull_meV_per_atom": 75, "magnetic_order": "antiferromagnetic"}, "notes_on_the_results": {"notes": ["Electrons: 110 mₑ in the ab plane and 1300 along c, with a harmonic mean of 160. Their density-of-states mass, with all bands and valleys, is 57 mₑ. At the edge's own wavevector, the next band of its spin lies 0.04 eV higher. Among the states within 0.1 eV of the edge, that vertical distance falls to zero.", "The conduction band may be cerium's 4f, which r²SCAN misplaces.", "The magnetic cell is twice as large as the crystal's primitive cell. That folds the bands, so the next band can be the same one, brought from another wavevector."]}, "run_times": {"this_property": ["r²SCAN+U single point with band energies, 6 runs (16 atoms, 216 k-points, spin-polarised): from 36 s (bands at 1 k-point) to 3.1 min (bands at 320 k-points) on 16 vCPUs (Intel Xeon), summing to 9.9 min.", "BoltzTraP2, band interpolation and Boltzmann transport (16 atoms, 24 bands, 549 irreducible k-points): 19 s on 4 vCPUs (Intel Xeon).", "Together these used 2.7 vCPU-hours."]}}